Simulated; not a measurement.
{"formula": "YPd3Al2", "space_group": "P6/mmm", "property": "plasma frequency and Fermi velocity", "method": {"name": "r²SCAN", "program": "The DFT code and BoltzTraP2 26.3.1", "known_error": "In our tests on 28 metals, its plasma frequencies missed the measured ones by 13% in the median and were mostly too high, most of all in the magnets Fe and FeSn, at 1.7 and 2.6 times the measured."}, "notes": ["BoltzTraP2 interpolated the bands from 171 irreducible k-points. The sums over the Fermi surface are at 300 K, without spin–orbit coupling. The plasma frequency is Drude's, unscreened. All electrons are taken to have one mean free path λ, which isn't calculated. Correlations that make electrons heavier are left out."], "caution": "The crystal's structure or ground state is in some doubt; see the notes after the results.", "values": {"plasma_frequency_eV": 5.54, "rms_fermi_velocity_1e5_m_per_s": 6.59, "resistivity_times_mean_free_path_1e-16_ohm_m2": 11.4, "lowest_plasma_frequency_eV": 4.05, "highest_plasma_frequency_eV": 7.7, "resistivity_times_mean_free_path_along_best_axis_1e-16_ohm_m2": 6.64, "resistivity_times_mean_free_path_along_worst_axis_1e-16_ohm_m2": 17.9}, "structure": {"cell": {"a": 5.544, "c": 3.924}, "sites": [["Y", "1a", 0, 0, 0], ["Pd", "3g", 0.5, 0, 0.5], ["Al", "2c", "1/3", "2/3", 0]], "relaxed_in": "r²SCAN", "starting_structure": "a calculated one from the Alexandria database"}, "ground_state": {"method": "r²SCAN", "program": "dft", "energy_above_hull_meV_per_atom": 65, "magnetic_order": "none"}, "notes_on_the_results": {"notes": ["The plasma frequency is 4.05 eV in the ab plane and 7.70 along c, with a root mean square of 5.54. On their own k-mesh, these sums have 0.47 states per eV and atom at the Fermi level.", "The resistivity times λ is 17.9 × 10⁻¹⁶ Ω m² in the ab plane and 6.64 along c, with a harmonic mean of 11.4.", "The remaining notes are on the crystal's structure and ground state.", "The crystal lies 65 meV per atom above another structure of this formula, one from OQMD in space group P6_3/mmc."]}, "run_times": {"this_property": ["r²SCAN single point with band energies, 3 runs (6 atoms, 490 k-points): from 8 s (bands at 84 k-points) to 12 s (bands at 320 k-points) on 4 vCPUs (Intel Xeon), summing to 28 s.", "BoltzTraP2, band interpolation and Boltzmann transport, 2 runs (6 atoms, 4 bands): 7 s (84 irreducible k-points) and 8 s (171 irreducible k-points) on 4 vCPUs (Intel Xeon).", "Together these used 2.9 vCPU-minutes."]}}